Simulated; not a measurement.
{"formula": "MgRhF6", "space_group": "R-3", "property": "magnetic ground state among collinear orders", "method": {"name": "r²SCAN", "program": "dft", "known_error": "On insulators without a U in our tests, it told rightly whether a magnet has a net moment or is an antiferromagnet in 124 of 135, missed measured ordered moments by 0.4 μB on average, and gave an order to 9 of 22 that really have none."}, "notes": ["The moments are spins alone, and a site's is that within a sphere whose radius is about 0.4 of its atom's shortest bond. That holds only a third to three quarters of a 4d or 5d ion's spin."], "caution": "Some of these results are doubtful; see the notes after them.", "structure": {"cell": {"a": 4.996, "c": 13.551}, "sites": [["Mg", "3a", 0, 0, 0], ["Rh", "3b", 0, 0, 0.5], ["F", "18f", 0.0089, 0.3707, 0.2491]], "relaxed_in": "r²SCAN", "starting_structure": "a calculated one from the Materials Project"}, "values": {"magnetic_order": "ferromagnetic", "kind_of_order_is_decided_in_this_method": false, "net_moment_μB_per_formula_unit": 1.0, "magnetisation_T": 0.12, "site_moments_μB": {"Rh": 0.58, "F": 0.04}, "list_of_orders": [{"order": "parallel spins", "energy_meV_per_magnetic_atom": 0}, {"order": "spins opposed in 2/3 of the Rh–Rh pairs at 5.00 Å and 1/3 at 5.36 Å", "energy_meV_per_magnetic_atom": 0.2}, {"order": "spins opposed in 2/3 of the Rh–Rh pairs at 5.00 Å and 2/3 at 5.36 Å", "energy_meV_per_magnetic_atom": 0.5}, {"order": "spins opposed in none of the Rh–Rh pairs at 5.00 Å and all at 5.36 Å", "energy_meV_per_magnetic_atom": 0.8}]}, "ground_state": {"method": "r²SCAN", "program": "dft", "energy_above_hull_meV_per_atom": 0}, "notes_on_the_results": {"notes": ["By their coarse meshes of k-points, the list's energies can be several meV off.", "The lowest orders that were compared lie within 1 meV per magnetic atom of each other, so in this method the crystal would order only below about 10 K, if at all, unless other pairs of spins couple more strongly.", "The magnetic order is undecided, since the lowest states are too close to rank with confidence. One of them has opposed spins and no net moment, and the values are for another.", "This is the lowest state found from five collinear starts. The list's distances and energies, per Rh, are from rougher runs with fewer k-points, on the structure relaxed from parallel spins. With the full k-points, and relaxed only where that promised a gain, the best other state lies 0.2 meV per Rh higher. The gap depends on the order: in r²SCAN and on the same k-points, another state, with opposed spins and no net moment, has a gap that is 0.11 eV wider. The list leaves out the state without moments, which lies at +244.", "Without a U, the gap in r²SCAN of a compound with moments on an open d shell can be several times too narrow.", "The ground state leaves out spin–orbit coupling, which is strong on Rh, and can change or remove the moments, and with them the order and any gap."]}}